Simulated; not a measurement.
{"formula": "Sc6Al2ON", "space_group": "Fm-3m", "property": "relaxed structure and formation energy", "method": {"name": "r²SCAN", "program": "dft", "known_error": "On compounds other than oxides and halides in our tests, it missed measured formation enthalpies by 0.06 eV per atom and volumes by 1.6% on average. Its competing phases and elements may have used one too. Put on one zero, their energies agreed within 0.13 meV per atom in nine of ten, but about one magnetic run in fifty ended in another state."}, "notes": ["A learned potential took the relaxation's first steps, and DFT finished it. No distortion of lower symmetry was looked for, except any that an order of spins or orbitals brings, so the crystal may be unstable against one.", "The hull is built from a list of measured and predicted phases of these elements, in the same method. Most of those were relaxed by a learned potential and then loosely by DFT, which in a few left the potential's cell as it was.", "In our tests the cohesive energies of 22 transition metals missed by 0.4 eV per atom on average, and a compound carries its elements' errors in proportion.", "The states at the Fermi level are averaged over about 0.1 eV.", "Our list of phases has no other structure of this formula, so none was compared."], "structure": {"cell": {"a": 8.774}, "sites": [["Sc", "24e", 0.252, 0, 0], ["Al", "8c", 0.25, 0.25, 0.25], ["O", "4a", 0, 0, 0], ["N", "4b", 0.5, 0.5, 0.5]], "relaxed_in": "r²SCAN", "before_relaxation": {"source": "a calculated one from the Alexandria database", "space_group": "Fm-3m", "cell": {"a": 8.813}, "sites": [["Sc", "24e", 0.2523, 0, 0], ["Al", "8c", 0.25, 0.25, 0.25], ["O", "4a", 0, 0, 0], ["N", "4b", 0.5, 0.5, 0.5]]}}, "values": {"formation_energy_eV_per_atom": -1.391, "energy_above_hull_meV_per_atom": 0, "cohesive_energy_eV_per_atom": 5.29, "band_gap_eV": 0.0, "states_at_fermi_level_per_eV_per_atom": 0.55, "unenhanced_sommerfeld_coefficient_mJ_per_K2_per_mol_of_atoms": 1.31, "density_g_per_cm3": 3.48, "volume_Å3_per_atom": 16.88, "magnetic_order": "none", "dimensions_of_bonding": 3, "is_polar": false, "nearest_neighbours_Å": {"Sc–N": 2.18, "Sc–O": 2.21, "Sc–Al": 3.1}, "neighbours": {"Sc": "1 N at 2.18 Å, 1 O at 2.21 Å (N–Sc–O 180°), 8 Sc (4 at 3.08 and 4 at 3.13 Å) and 4 Al at 3.10 Å", "Al": "12 Sc at 3.10 Å [cuboctahedron]", "O": "6 Sc at 2.21 Å [OSc₆ octahedron]", "N": "6 Sc at 2.18 Å [NSc₆ octahedron]"}, "lowest_mixture_of_other_formulas": [{"formula": "Sc3AlN", "space_group": "Pm-3m", "share_of_atoms": 0.5, "formation_energy_eV_per_atom": -1.197, "structure_is_by_analogy": true}, {"formula": "Sc3AlO", "space_group": "Pm-3m", "share_of_atoms": 0.5, "formation_energy_eV_per_atom": -1.565, "structure_is_from": "OQMD"}], "energy_above_that_mixture_meV_per_atom": -11}, "notes_on_the_results": {"notes": ["The formation energy is relative to hcp Sc (ferromagnetic in r²SCAN, unlike the real metal; the moments lower it by about 40 meV per atom), fcc Al, O₂ molecules and N₂ molecules.", "The relaxed crystal is itself among the listed phases, one from Alexandria.", "No lower state came from starting with parallel spins. The first, coarse run had moments, which died in the relaxation."]}, "run_times": {"relaxation_and_ground_state": ["The learned potential PET-MAD, first guess at the structure, which DFT may not use (10 atoms): 11 s on 4 vCPUs (AMD EPYC).", "r²SCAN single point, 5 runs (10 atoms): from 7 s (6×6×6 k-mesh, light settings) to 12 s (6×6×6 k-mesh, spin-polarised, light settings) on 4 vCPUs (AMD EPYC), summing to 49 s.", "r²SCAN relaxation (10 atoms, 6×6×6 k-mesh, spin-polarised, 4 steps): 11 s on 16 vCPUs (AMD EPYC).", "r²SCAN single point with band energies (10 atoms, 7×7×7 k-mesh, bands at 68 k-points): 17 s on 4 vCPUs (AMD EPYC).", "Together these used 8.1 vCPU-minutes."]}}